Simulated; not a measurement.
{"formula": "Sr5Nb4O15", "space_group": "P-3c1", "property": "surface energy and band edges", "of": {"face": "(0 1 -1 1)", "terminations": ["SrO2 (out of SrO3), with SrO at 0.18 Å, O (out of SrO3) at 0.39 Å and O at 0.63 Å beneath it as cut", "SrO2 (out of SrO3), with O (out of SrO3) at 0.39 Å and O at 0.63 Å beneath it as cut"]}, "method": {"name": "r²SCAN on a slab, with HSE06 for the band edges that are marked so", "program": "dft", "known_error": "In our tests on ten faces, ionisation energies were on average 0.4 eV off in HSE06 and 0.8 in r²SCAN, and up to 1.1 and 1.7 too low (MgO), and seven faces' affinities 0.3 and 0.4 eV off on average, and up to 0.9 and 1.2; the surface energy is untested."}, "notes": ["Those differ slightly, which adds to the error of any difference between the runs, and can by itself fail a check.", "The band edges are the crystal's own, and leave out the face's states in the gap, which either side may hold.", "The cut isn't flat, but goes round some atoms.", "The slab's two sides differ, so its energy and stress are their means, and any pair of numbers is in the order of the terminations.", "The slab is bare and stoichiometric. A learned potential (PET-OMat) chose its cut and starting positions, from which r²SCAN relaxed it, with its middle held. A reconstruction may have been missed.", "The remaining notes are on the crystal's structure and ground state.", "In a wide-gap oxide of Ti, V, Nb, Ta, Mo or W, the gap in r²SCAN is typically 0 to 15% below the measured edge of absorption, by our tests."], "caution": "Some of these results are doubtful; see the notes after them.", "structure": {"cell": {"a": 5.671, "c": 22.955}, "sites": [["Sr", "2a", 0, 0, 0.25], ["Sr", "4d", "1/3", "2/3", 0.0297], ["Sr", "4d", "1/3", "2/3", 0.3584], ["Nb", "4c", 0, 0, 0.0906], ["Nb", "4d", "1/3", "2/3", 0.1972], ["O", "6f", 0.4571, 0, 0.25], ["O", "12g", 0.1025, 0.3322, 0.4444], ["O", "12g", 0.12, 0.3321, 0.6539]], "relaxed_in": "r²SCAN", "starting_structure": "a measured one from the Crystallography Open Database", "slab": {"atoms": 240, "thickness_A": 24.0, "surface_cell": {"a": 5.67, "b": 23.64, "gamma": 96.9}}}, "values": {"mean_surface_energy_J_per_m2": 1.08, "ionisation_energy_eV": [5.34, 5.53], "electron_affinity_eV": [1.92, 2.11], "ionisation_energy_hse06_eV": [6.06, 6.24], "electron_affinity_hse06_eV": [1.67, 1.85], "filled_surface_states_above_valence_top_eV": 0.22, "mean_tensile_surface_stress_averaged_over_directions_N_per_m": 0.4, "outer_atoms_move_out_from_slab_middle_A": [{"Sr": 0.11, "O": {"least": 0.09, "greatest": 0.25}}, {"O": {"least": 0.11, "greatest": 0.23}, "Sr": 0.18}]}, "ground_state": {"method": "r²SCAN", "program": "dft", "energy_above_hull_meV_per_atom": 0, "magnetic_order": "none"}, "notes_on_the_results": {"notes": ["Relaxing moves O atoms by up to 1.5 Å, so the values are of a face that has rearranged, and may no longer end as it was cut.", "The surface stress isn't converged with thickness: a thinner slab gives 0.6 N/m.", "The cut breaks 24.0 Sr–O (2.54 to 3.11 Å) and 5.3 Nb–O (1.94 to 2.20 Å) bonds per nm², besides 4.5 Sr–O (3.25 to 3.30 Å) contacts, for the two new faces together."]}, "run_times": {"this_property": ["The learned potential PET-OMat, first guess at the structure, which DFT may not use (48 atoms): 8 s on 4 vCPUs (AMD EPYC).", "The learned potential PET-OMat, screening and relaxations of candidate slabs, 6 runs: from 9 s (at most 128 atoms) to 27 min (at most 200 atoms, 12 faces) on 16 vCPUs (AMD EPYC), summing to 40 min.", "r²SCAN relaxation in a fixed cell, 6 runs (cell with vacuum): from 20 s (48 atoms, 9 k-points, 6 steps) to 6.8 min (240 atoms, 3 k-points, 8 steps) on 16 vCPUs (AMD EPYC), summing to 15 min.", "r²SCAN single point, 9 runs (cell with vacuum): from 13 s (48 atoms, 16 k-points) to 3.9 min (240 atoms, 4 k-points) on 16 vCPUs, summing to 14 min.", "r²SCAN single point, 4 runs (48 atoms): from 18 s (9 k-points, cell with vacuum) to 36 s (20 k-points) on 4 vCPUs (AMD EPYC), summing to 1.8 min.", "r²SCAN single point with band energies, 3 runs (cell with vacuum): from 56 s (96 atoms, 16 k-points, bands at 14 k-points) to 12 min (240 atoms, 4 k-points, bands at 14 k-points) on 16 vCPUs (AMD EPYC), summing to 19 min.", "r²SCAN single point with band energies (48 atoms, 16 k-points, bands at 1 k-point): 15 s on 4 vCPUs (AMD EPYC).", "HSE06 single point (48 atoms, 16 k-points): 44 s on 16 vCPUs (AMD EPYC).", "HSE06 single point (48 atoms, 9 k-points, cell with vacuum): 3.6 min on 16 vCPUs (AMD EPYC).", "HSE06 single point, 2 runs (144 atoms, 3 k-points, cell with vacuum): 56 min to 1.9 h each on 32 vCPUs.", "Together these used 114 vCPU-hours.", "These runs were for 3 cuts of its faces together."]}}